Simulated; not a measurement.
{"film": "amorphous In–Si–Zn oxide (In:Si:Zn = 3:1:2)", "defect": "one added H", "method": "Plane-wave PAW DFT in our DFT code, at the one k-point (¼, ¼, ¼) and at the film's own fixed lattice. r²SCAN found the structures, with the middle of a smooth cutoff at 330 eV in the searches and then at 540 eV. HSE06, DD-PBE0 and HISS are single points at those structures, at 510 eV. DD-PBE0 has 1/ε∞ = 0.282 of exact exchange, by the film's calculated ε∞, and HISS is a double range-separated hybrid. An even number of electrons was relaxed without spin, and then tested for a lower magnetic state in r²SCAN, but in the hybrids only at saddles with a narrow gap. \"HSE06, relaxed\" is no single point, but has each structure converged again in HSE06. At each charge DFT relaxed starting structures about the site, and for a full shell that stayed there a learned potential proposed more. The lowest form at the site was taken, which needn't be the lowest in the cell. Where hops were searched, it then settled, step by step, into any lower minimum that it reaches with its electrons kept, either over less than 0.2 eV or, if that minimum is no hop away, by a way no higher than its lowest hop. Values are for the settled form unless they say otherwise. H was searched throughout one sphere, of radius 3.5 Å about an O, so its forms lie at different places. At +1 it's a hydroxyl. At −1 it was searched as H⁻ on metal, and separately as a hydroxyl beside two electrons that metals trap within 4.2 Å of the H, and a level takes the lower of those in each method unless it says otherwise. That second search mostly began by drawing two metals together as the O between them made way, or by making room for a lone pair on any Sn, Sb or Ge. It had no learned potential, hops or settling, so how fast its form arises is unknown, and charge 0 wasn't started from it. A formation energy has the Fermi level at the conduction edge, counts O from ½O₂ and H from ½H₂ at rest, and has Kumagai and Oba's correction for a charge's images. A level (q/q′) is the Fermi level at which those charges tie. Levels are counted from the same method's conduction edge in the perfect cell, with its atoms at rest, so a negative one is in the gap and a positive one in the band. A hop moves an O or H by over 1.5 Å to another site, or changes what an H is bonded to. It keeps any trapped electrons at every minimum and saddle on its way, and in r²SCAN has a barrier back of at least 0.15 eV. Its barrier is r²SCAN's highest saddle over the start, with no zero-point energy or correction for images. Where it has several, those within 0.1 eV of that one were tested too, and some lower ones, as where its prefactor is large. Its rate adds the waiting time over any of them that lengthens the wait by a quarter or more in some method. An untested one may still be the slowest. A rate is along that one way, and counts no time in any minimum but the start. A hop's end may fall further. A single hop may be undone, so these aren't the activation energies of diffusion. Rates are from harmonic transition-state theory with quantum modes and no thermal expansion, times Skodje and Truhlar's tunnelling factor for a parabolic barrier. A prefactor is one saddle's rate divided by exp(−barrier/kT), so it includes the zero-point energy, which the barrier leaves out. Every method's rate has r²SCAN's prefactor, in which any other mode within 15 cm⁻¹ of zero counts as 15. A site that has no such form, as one that traps nothing, has no value. A hop is a site's lowest of its sort in r²SCAN, even where the defect would sooner ionise. A site has no value where none of that sort was converged, and may have none where its search suggests a lower one, so those that have one needn't be typical. Nor has it one in a method in which the hop is shallow, with a filled level at its start or a counted saddle over the conduction edge or within 0.3 eV of it. Two sites of a cell that give the same values, as where they lead to one form, count once. Each quantity is over the sites that have it in all the methods shown, and a method that lacks over a fifth of its sites isn't shown. Sites are grouped by the metals about the vacant site, the hydroxyl's O or the hydride, and for a level about the O that was taken out.", "film's_making": "The film is modelled by 6 cubic and periodic cells of 145 atoms, with no surface and no hydrogen of their own. They're fully oxidised (In at +3, Si at +4, Zn at +2), so no cation dopes them, and they have no carriers. A learned potential cooled each from a melt, at 30 K/ps from 1,900 to 700 K, at no pressure. Its cations began mixed at random, and cells so small can't show whether they would separate. r²SCAN relaxed the cells to zero pressure, though a cube keeps a shear stress, mostly of 1 to 2 GPa, and aged them: it put a vacancy (neutral, and +2) or a proton at each O, or a hydride beside each metal atom, relaxed, undid that and relaxed again, and kept forms that were over 0.04 eV lower with no O–O or metal–metal bond. A wider search can still find lower ones. A sputtered or ALD film isn't made so, and its structure may differ.", "known_errors": {"levels": "A random sample of defects was repeated, across some tens of amorphous oxides of In or Sn with various other cations. At the same structures, 34 r²SCAN levels differed in VASP by 0.03 eV, and 70 formation energies by 0.05 (root mean squares; 2 and 4% of the gap). From each method's conduction edge, 136 levels lay on average 0.53 eV higher in r²SCAN than in the RPA with G₀W₀'s edge, and 0.38 higher in HSE06 (20 and 14% of G₀W₀'s gap). DD-PBE0's and HISS's differed from the RPA's by 2 and 4% of it (root mean squares), though their gaps are 19 and 23% wider. None of those was a one-electron level, or that of a hydroxyl's own search. At 16 sites in ten oxides with other cations than In, Ga and Zn, about 50% more starts were added to r²SCAN's search for a hydroxyl at −1. Fourteen kept their energy within 0.05 eV. One came out 0.09 eV higher, and one 0.74 lower, which lowers its level by about a third of r²SCAN's gap. The following tests are of the same methods in amorphous In–Ga–Zn oxides. At 34 sites r²SCAN's search was repeated with twice the effort and another seed. Of their 60 forms, 49 kept their energy within 0.05 eV. Seven came out lower, by up to 0.4 eV (about 30% of r²SCAN's gap), and four higher, by up to 0.75. Forms in five compositions were relaxed again in cells eight times as large, in r²SCAN at the lower cutoff and with no new search. Some bare vacancies then gave their electrons to the band, and fell by 0.4 to 1.5 eV (30% of r²SCAN's gap or more), so the small cell can hold forms that a film wouldn't. They were all three neutral ones whose filled level lay within 0.3 eV of the conduction edge, three of 13 from there to 0.7, and seven of nine at +1 within 0.6, but none of 13 deeper forms. With electrons kept at the defect, 39 levels moved by 0.05 eV (root mean square; 4% of that gap), and 81 formation energies by 0.06, but 20 others, in which more than five atoms move over 0.5 Å, by 0.18 (15%). Those tests were made before the hydroxyl was searched at −1. With about twice the starts its energy stayed within 0.05 eV at 17 of 24 sites, fell at six, by up to 0.3 eV (about 25% of r²SCAN's gap), and rose at one, by 0.4. A site then also starts from the whole cell's other minima, which lowered about one in eight, by a median of 0.3 eV and up to 1.2. Others may be missed by as much. In cells eight times as large, 20 forms with two electrons trapped beside one H were relaxed again too. Five of the nine whose filled level lay over r²SCAN's conduction edge or within 0.3 eV of it gave them to the band, but none of 11 deeper ones. With their electrons kept, their levels moved by 0.05 eV (root mean square; 3% of r²SCAN's gap). With the hydroxyl, 13 r²SCAN levels differed in VASP by 0.02 eV (2% of the gap), and 11 lay on average 0.57 eV over the RPA's, HSE06's 0.36 over, DD-PBE0's 0.04 under and HISS's 0.06 over (19, 12, 1 and 2% of G₀W₀'s gap). The correction for images puts its whole charge at the H, which by a model of two point charges lowers its level by about 0.02 eV.", "hops": "A random sample of defects was repeated, across some tens of amorphous oxides of In or Sn with various other cations. At the same structures, 55 r²SCAN barriers differed in VASP by 0.04 eV (root mean square; 5% of their mean). Against the RPA at the same structures, 227 barriers differed by 14% of their mean in r²SCAN, 8% in HSE06, 7% in DD-PBE0 and 18% in HISS (root mean squares). On average r²SCAN's were 7% lower, and HISS's 7% higher. The following tests are of the same methods in amorphous In–Ga–Zn oxides, and not in this film. At 34 sites r²SCAN's search was repeated with twice the effort and another seed. Of their 50 lowest barriers, 37 stayed within 0.05 eV. The rest moved by a median of 24%, and three several-fold, mostly as the defect began in another form. At the full cutoff and with opposite finite differences, 12 hops' r²SCAN prefactors moved by 0.08 of a decade (root mean square; 20%), but the harmonic approximation itself wasn't tested. Converged again in cells eight times as large, in r²SCAN at the lower cutoff, 61 barriers moved by 0.10 eV (root mean square; 12% of their mean), and most where the defect rearranges the film widely. Nine more had saddles whose filled level lay over r²SCAN's conduction edge or within 0.3 eV of it, and at least four of those ionised. Even with their electrons kept at the defect, the nine fell by 25% on average (17% in HSE06 at those structures), and two by over 75%. "}, "lab_check": {"levels": "Nothing that this method gives for defects in this film has been checked against measurements. Against six measured amorphous oxides with Sn or Mg, HSE06's gaps were on average 31% too narrow, and HISS's and DD-PBE0's 12 and 15% off (root mean squares). What follows is of the same method in oxides of In, Ga and Zn alone. We found no measured thermodynamic level or formation energy of this defect in an amorphous film, so those and their trends with composition are unchecked. r²SCAN and HSE06 make H a shallow donor in crystalline ZnO, In₂O₃ and β-Ga₂O₃, as H or muonium is observed to be, while DD-PBE0 and HISS put its (+1/−1) level 0.3 eV under β-Ga₂O₃'s conduction edge. In dense amorphous InGaZnO₄ each method makes the lowest H⁺ stabler than the lowest H⁻ up to the conduction edge, in all eight cells, and in HSE06 no neutral atom was stable at any of 58 sites, as measured carriers and muons imply. A hydroxyl beside two trapped electrons, which was searched after that check, is stabler than the cell's lowest H⁺ at the edge in one of them in DD-PBE0 and HISS, and in none in r²SCAN or HSE06. With no bar set, H⁻'s filled level there (at the 50 or so sites where it stood out from the valence band) was on average 27% shallower in HSE06 than a measured state that grows with H but may be OH's, and 3 to 6% deeper in HISS and DD-PBE0. Five of hydrogen's harmonic wavenumbers in crystalline ZnO and In₂O₃ were 5.3% from measured ones in r²SCAN (root mean square, with the stretches' anharmonicity taken out), which just misses our bar of 5%. HSE06's gap of amorphous InGaZnO₄ is 21% under measured ones, and DD-PBE0's and HISS's are 8 to 9% over.", "hops": "Nothing that this method gives for defects in this film has been checked against measurements. Against six measured amorphous oxides with Sn or Mg, HSE06's gaps were on average 31% too narrow, and HISS's and DD-PBE0's 12 and 15% off (root mean squares). What follows is of the same method in oxides of In, Ga and Zn alone. We found no measurement of single hops in a film, or of H⁻'s, so only H⁺'s long-range diffusion was tested. For H⁺ in crystalline In₂O₃, HSE06's diffusivity at 450 °C was 6 times the measured one, within our bar of 30 times, but its activation energy was 44% (0.21 eV) too high, which misses our bar of 25%. In amorphous InGaZnO₄, HSE06's diffusivity (a geometric mean of eight cells) was off from four measured ones by a factor of 12 (from the logarithms' root mean square), within the bar of 30, being about 12 times too low at 100 °C and 19 times too high at 400. Its activation energy was 54% (0.44 eV) over the slope through those four, which misses the bar of 25%, and the other methods' were 46 to 68% over. The search was widened after the first comparison, in which HSE06 had a factor of 14 and 61%. The four are from one study, by way of a later paper's figure, of films rich in H whose ratio we took to be 1:1:1, and don't lie on one line: deuterium's slope up to 200 °C is 0.89 eV, and H's from 300 °C is 1.29. In crystalline ZnO, where we set no bar as measured slopes disagree, HSE06's diffusivity at 300 °C was about 85 times two measured ones, which traps may lower. Models of films' anneals and transistors' drift that were built on like calculations have missed their tests against measurements."}, "density_g/cm³": 5.81, "sites": "18 in 6 cells, each chosen at random, apart from its cell's others", "mean_gap_eV": {"r²SCAN": 1.42, "HSE06": 2.52, "DD-PBE0": 3.53, "HISS": 3.42, "HSE06, relaxed": 2.59}, "sites_that_trap_no_further_electrons_in_r²SCAN,_which_alone_searched_them": 0, "other_sites_by_their_stable_charge_at_the_conduction_edge,_before_any_hop": {"r²SCAN": {"+1": 18}, "HSE06": {"+1": 18}, "DD-PBE0": {"+1": 12, "−1": 6}, "HISS": {"+1": 15, "−1": 3}, "HSE06, relaxed": {"+1": 18}}, "sites_whose_lowest_way_out_found_in_r²SCAN_is_to_ionise,_by_charge": {"−1": 1}, "the level (+1/−1) from the conduction edge, in eV": {"sites": 18, "mean": {"r²SCAN": 0.72, "HSE06": 0.52, "DD-PBE0": 0.1, "HISS": 0.19, "HSE06, relaxed": 0.48}, "standard_deviation": {"r²SCAN": 0.25, "HSE06": 0.24, "DD-PBE0": 0.25, "HISS": 0.27, "HSE06, relaxed": 0.24}, "least": {"r²SCAN": 0.31, "HSE06": 0.1, "DD-PBE0": -0.34, "HISS": -0.4, "HSE06, relaxed": 0.04}, "most": {"r²SCAN": 1.31, "HSE06": 1.06, "DD-PBE0": 0.63, "HISS": 0.7, "HSE06, relaxed": 1.03}, "note": "At 6 of those 18 sites it rests on a form that is shallow in r²SCAN, with a filled level over the conduction edge or within 0.3 eV of it, and half or more of such forms ionised in a larger cell of an In–Ga–Zn oxide."}, "the level (+1/−1) from the conduction edge once each charge has made the most downhill of its lowest few hops, if any, in eV": {"sites": 17, "mean": {"r²SCAN": 0.71, "HSE06": 0.51, "DD-PBE0": 0.09, "HISS": 0.18, "HSE06, relaxed": 0.47}, "standard_deviation": {"r²SCAN": 0.24, "HSE06": 0.22, "DD-PBE0": 0.22, "HISS": 0.24, "HSE06, relaxed": 0.23}, "least": {"r²SCAN": 0.37, "HSE06": 0.17, "DD-PBE0": -0.28, "HISS": -0.33, "HSE06, relaxed": 0.09}, "most": {"r²SCAN": 1.31, "HSE06": 1.06, "DD-PBE0": 0.63, "HISS": 0.7, "HSE06, relaxed": 1.03}, "note": "At 5 of those 17 sites it rests on a form that is shallow in r²SCAN, with a filled level over the conduction edge or within 0.3 eV of it, and half or more of such forms ionised in a larger cell of an In–Ga–Zn oxide."}, "the formation energy at charge +1, in eV": {"sites": 18, "mean": {"r²SCAN": -0.83, "HSE06": -0.68, "DD-PBE0": -0.27, "HISS": -0.37, "HSE06, relaxed": -0.63}, "standard_deviation": {"r²SCAN": 0.3, "HSE06": 0.3, "DD-PBE0": 0.31, "HISS": 0.33, "HSE06, relaxed": 0.3}, "least": {"r²SCAN": -1.32, "HSE06": -1.1, "DD-PBE0": -0.72, "HISS": -0.92, "HSE06, relaxed": -1.05}, "most": {"r²SCAN": -0.36, "HSE06": -0.16, "DD-PBE0": 0.26, "HISS": 0.21, "HSE06, relaxed": -0.11}, "HSE06's_mean_by_the_metals": {"In2Zn": "-0.72 at 6 sites", "In3": "-0.54 at 6 sites"}}, "the formation energy at charge −1, in eV": {"sites": 18, "mean": {"r²SCAN": 0.61, "HSE06": 0.37, "DD-PBE0": -0.06, "HISS": 0.02, "HSE06, relaxed": 0.32}, "standard_deviation": {"r²SCAN": 0.47, "HSE06": 0.45, "DD-PBE0": 0.45, "HISS": 0.45, "HSE06, relaxed": 0.45}, "least": {"r²SCAN": 0.03, "HSE06": -0.25, "DD-PBE0": -0.72, "HISS": -0.71, "HSE06, relaxed": -0.3}, "most": {"r²SCAN": 1.45, "HSE06": 1.16, "DD-PBE0": 0.76, "HISS": 0.84, "HSE06, relaxed": 1.06}, "note": "At 6 of those 18 sites it rests on a form that is shallow in r²SCAN, with a filled level over the conduction edge or within 0.3 eV of it, and half or more of such forms ionised in a larger cell of an In–Ga–Zn oxide."}, "the highest filled Kohn–Sham level with over 8% on H, where that is near or over the valence edge, at charge −1, from the conduction edge, in eV": {"sites": 14, "mean": {"HSE06": -2.06, "DD-PBE0": -3.04, "HISS": -2.86, "HSE06, relaxed": -2.13}, "standard_deviation": {"HSE06": 0.34, "DD-PBE0": 0.34, "HISS": 0.36, "HSE06, relaxed": 0.31}, "least": {"HSE06": -2.42, "DD-PBE0": -3.41, "HISS": -3.28, "HSE06, relaxed": -2.48}, "most": {"HSE06": -1.34, "DD-PBE0": -2.31, "HISS": -2.08, "HSE06, relaxed": -1.5}, "note": "It leaves out any site whose level is buried in the valence band in one of these methods, and so may be too shallow."}, "the trapped electrons' Kohn–Sham level, where it's the highest filled one, at charge −1, from the conduction edge, in eV": {"sites": 18, "mean": {"r²SCAN": -0.39, "HSE06": -0.94, "DD-PBE0": -1.82, "HISS": -1.42, "HSE06, relaxed": -1.09}, "standard_deviation": {"r²SCAN": 0.35, "HSE06": 0.43, "DD-PBE0": 0.45, "HISS": 0.5, "HSE06, relaxed": 0.36}, "least": {"r²SCAN": -1.07, "HSE06": -1.76, "DD-PBE0": -2.68, "HISS": -2.36, "HSE06, relaxed": -1.82}, "most": {"r²SCAN": 0.17, "HSE06": -0.24, "DD-PBE0": -1.07, "HISS": -0.58, "HSE06, relaxed": -0.53}, "note": "It leaves out any site whose level is buried in the valence band in one of these methods, and so may be too shallow. At 8 of those 18 sites it rests on a form that is shallow in r²SCAN, with a filled level over the conduction edge or within 0.3 eV of it, and half or more of such forms ionised in a larger cell of an In–Ga–Zn oxide."}, "the level (+1/−1) from the conduction edge with H⁻ alone at −1, in eV": {"sites": 18, "mean": {"r²SCAN": 0.95, "HSE06": 0.81, "DD-PBE0": 0.38, "HISS": 0.45, "HSE06, relaxed": 0.77}, "standard_deviation": {"r²SCAN": 0.28, "HSE06": 0.29, "DD-PBE0": 0.29, "HISS": 0.33, "HSE06, relaxed": 0.29}, "least": {"r²SCAN": 0.31, "HSE06": 0.1, "DD-PBE0": -0.34, "HISS": -0.4, "HSE06, relaxed": 0.04}, "most": {"r²SCAN": 1.51, "HSE06": 1.3, "DD-PBE0": 0.87, "HISS": 0.92, "HSE06, relaxed": 1.27}}, "the formation energy at charge −1 with H⁻ alone, in eV": {"sites": 18, "mean": {"r²SCAN": 1.08, "HSE06": 0.95, "DD-PBE0": 0.5, "HISS": 0.52, "HSE06, relaxed": 0.91}, "standard_deviation": {"r²SCAN": 0.4, "HSE06": 0.41, "DD-PBE0": 0.42, "HISS": 0.47, "HSE06, relaxed": 0.41}, "least": {"r²SCAN": 0.27, "HSE06": 0.04, "DD-PBE0": -0.43, "HISS": -0.59, "HSE06, relaxed": -0.02}, "most": {"r²SCAN": 1.74, "HSE06": 1.54, "DD-PBE0": 1.11, "HISS": 1.2, "HSE06, relaxed": 1.49}, "HSE06's_mean_by_the_metals": {"In2": "0.66 at 4 sites", "InZn": "0.97 at 8 sites"}}, "the energy at charge −1 of the hydroxyl beside trapped electrons, over H⁻'s, in eV": {"sites": 18, "mean": {"r²SCAN": -0.45, "HSE06": -0.56, "DD-PBE0": -0.53, "HISS": -0.44, "HSE06, relaxed": -0.57}, "standard_deviation": {"r²SCAN": 0.42, "HSE06": 0.44, "DD-PBE0": 0.45, "HISS": 0.52, "HSE06, relaxed": 0.43}, "least": {"r²SCAN": -1.28, "HSE06": -1.42, "DD-PBE0": -1.41, "HISS": -1.38, "HSE06, relaxed": -1.4}, "most": {"r²SCAN": 0.27, "HSE06": 0.28, "DD-PBE0": 0.35, "HISS": 0.71, "HSE06, relaxed": 0.31}, "note": "At 8 of those 18 sites it rests on a form that is shallow in r²SCAN, with a filled level over the conduction edge or within 0.3 eV of it, and half or more of such forms ionised in a larger cell of an In–Ga–Zn oxide."}, "the barrier of the lowest hop found at charge +1 (the proton moves to another O), in eV": {"sites": 17, "mean": {"r²SCAN": 0.66, "HSE06": 0.69, "DD-PBE0": 0.7, "HISS": 0.76, "HSE06, relaxed": 0.68}, "standard_deviation": {"r²SCAN": 0.2, "HSE06": 0.21, "DD-PBE0": 0.22, "HISS": 0.25, "HSE06, relaxed": 0.21}, "least": {"r²SCAN": 0.31, "HSE06": 0.32, "DD-PBE0": 0.31, "HISS": 0.26, "HSE06, relaxed": 0.32}, "most": {"r²SCAN": 1.05, "HSE06": 1.06, "DD-PBE0": 1.06, "HISS": 1.1, "HSE06, relaxed": 1.04}, "HSE06's_mean_by_the_metals": {"In2Zn": "0.62 at 5 sites", "In3": "0.68 at 6 sites"}}, "log10 of the rate per second of the lowest hop found at charge +1 (the proton moves to another O), at 100 °C": {"sites": 17, "mean": {"r²SCAN": 5.4, "HSE06": 5.1, "DD-PBE0": 4.9, "HISS": 4.1, "HSE06, relaxed": 5.1}, "standard_deviation": {"r²SCAN": 2.6, "HSE06": 2.6, "DD-PBE0": 2.6, "HISS": 3.0, "HSE06, relaxed": 2.5}}, "log10 of the rate per second of the lowest hop found at charge +1 (the proton moves to another O), at 250 °C": {"sites": 17, "mean": {"r²SCAN": 7.7, "HSE06": 7.4, "DD-PBE0": 7.3, "HISS": 6.7, "HSE06, relaxed": 7.5}, "standard_deviation": {"r²SCAN": 1.8, "HSE06": 1.8, "DD-PBE0": 1.8, "HISS": 2.1, "HSE06, relaxed": 1.8}}, "log10 of the rate per second of the lowest hop found at charge +1 (the proton moves to another O), at 400 °C": {"sites": 17, "mean": {"r²SCAN": 8.9, "HSE06": 8.8, "DD-PBE0": 8.6, "HISS": 8.2, "HSE06, relaxed": 8.8}, "standard_deviation": {"r²SCAN": 1.4, "HSE06": 1.4, "DD-PBE0": 1.4, "HISS": 1.6, "HSE06, relaxed": 1.3}}, "the barrier of the lowest hop found at charge −1 (H moves among the metals), in eV": {"sites": 17, "mean": {"r²SCAN": 0.87, "HSE06": 0.85, "DD-PBE0": 0.86, "HISS": 0.92, "HSE06, relaxed": 0.85}, "standard_deviation": {"r²SCAN": 0.45, "HSE06": 0.46, "DD-PBE0": 0.47, "HISS": 0.53, "HSE06, relaxed": 0.47}, "least": {"r²SCAN": 0.24, "HSE06": 0.16, "DD-PBE0": 0.15, "HISS": 0.16, "HSE06, relaxed": 0.15}, "most": {"r²SCAN": 1.89, "HSE06": 1.97, "DD-PBE0": 2.02, "HISS": 2.25, "HSE06, relaxed": 2.01}, "HSE06's_mean_by_the_metals": {"In2": "1.07 at 4 sites", "InZn": "0.86 at 8 sites"}, "note": "In r²SCAN the defect would probably ionise first at 1 of them."}, "log10 of the rate per second of the lowest hop found at charge −1 (H moves among the metals), at 100 °C": {"sites": 17, "mean": {"r²SCAN": 1.6, "HSE06": 1.8, "DD-PBE0": 1.7, "HISS": 0.9, "HSE06, relaxed": 1.8}, "standard_deviation": {"r²SCAN": 5.9, "HSE06": 6.0, "DD-PBE0": 6.1, "HISS": 6.8, "HSE06, relaxed": 6.1}}, "log10 of the rate per second of the lowest hop found at charge −1 (H moves among the metals), at 250 °C": {"sites": 17, "mean": {"r²SCAN": 4.9, "HSE06": 5.1, "DD-PBE0": 5.0, "HISS": 4.4, "HSE06, relaxed": 5.0}, "standard_deviation": {"r²SCAN": 4.2, "HSE06": 4.3, "DD-PBE0": 4.3, "HISS": 4.8, "HSE06, relaxed": 4.3}}, "log10 of the rate per second of the lowest hop found at charge −1 (H moves among the metals), at 400 °C": {"sites": 17, "mean": {"r²SCAN": 6.7, "HSE06": 6.9, "DD-PBE0": 6.8, "HISS": 6.3, "HSE06, relaxed": 6.8}, "standard_deviation": {"r²SCAN": 3.2, "HSE06": 3.3, "DD-PBE0": 3.3, "HISS": 3.7, "HSE06, relaxed": 3.4}}, "the barrier of the lowest hop found at charge −1 (from H on metal to a hydroxyl), in eV": {"sites": 12, "mean": {"HSE06": 1.04, "DD-PBE0": 1.08, "HISS": 1.25, "HSE06, relaxed": 1.03}, "standard_deviation": {"HSE06": 0.36, "DD-PBE0": 0.38, "HISS": 0.45, "HSE06, relaxed": 0.36}, "least": {"HSE06": 0.54, "DD-PBE0": 0.58, "HISS": 0.69, "HSE06, relaxed": 0.55}, "most": {"HSE06": 1.81, "DD-PBE0": 1.91, "HISS": 2.29, "HSE06, relaxed": 1.79}, "HSE06's_mean_by_the_metals": {"In2": "0.96 at 3 sites", "InZn": "1.19 at 6 sites"}, "note": "In r²SCAN the defect would probably ionise first at 1 of them, and the hop is shallow at 3 of them, where a larger cell would probably lower its barrier."}, "log10 of the rate per second of the lowest hop found at charge −1 (from H on metal to a hydroxyl), at 100 °C": {"sites": 12, "mean": {"HSE06": 0.4, "DD-PBE0": -0.2, "HISS": -2.5, "HSE06, relaxed": 0.4}, "standard_deviation": {"HSE06": 4.1, "DD-PBE0": 4.4, "HISS": 5.3, "HSE06, relaxed": 4.1}}, "log10 of the rate per second of the lowest hop found at charge −1 (from H on metal to a hydroxyl), at 250 °C": {"sites": 12, "mean": {"HSE06": 4.0, "DD-PBE0": 3.6, "HISS": 2.0, "HSE06, relaxed": 4.1}, "standard_deviation": {"HSE06": 2.9, "DD-PBE0": 3.0, "HISS": 3.7, "HSE06, relaxed": 2.9}}, "log10 of the rate per second of the lowest hop found at charge −1 (from H on metal to a hydroxyl), at 400 °C": {"sites": 12, "mean": {"HSE06": 6.1, "DD-PBE0": 5.8, "HISS": 4.5, "HSE06, relaxed": 6.1}, "standard_deviation": {"HSE06": 2.1, "DD-PBE0": 2.3, "HISS": 2.7, "HSE06, relaxed": 2.1}}}